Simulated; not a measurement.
{"formula": "MgRu2Si2", "space_group": "I4/mmm", "property": "orbital make-up of the electronic states", "method": {"name": "r²SCAN, with Löwdin's projections of the states", "program": "our DFT code", "known_error": "In our tests on 61 crystals, our DFT code and VASP agreed within 0.05 eV on a centre and 1 point on a share nine times in ten, but another choice of orbitals often changes a share by 10 to 60% of itself, and typically moves a centre by 0.1 eV, or by 0.3 for an early metal's d and 0.7 for a metal's p."}, "notes": ["Our DFT code projects the states on free atoms' orbitals, made orthogonal by Löwdin's method, and our own script averages over energy, so counts and shares are approximate.", "A shell's centre is the mean energy of the middle 80% of its filled states, over all its element's atoms, and its marks are the means around their 10% and 90% points. Its count includes its share of the bonds, so a formally empty shell has one too.", "Energies are from the Fermi level, and states are counted down to −12 eV, or −17 for Si 3p. A shell may have gaps between its marks, so its centre is a mean and needn't be a level. Weight in a distant band can pull a mark far out, and the centre too.", "Densities of states are of both spins, and are converged to about 5%, except beside narrow peaks and in dips. Those at the Fermi level are averaged over about 0.1 eV, so beside a steep edge they take in its tail.", "The rest of the states lies in shells that aren't named, such as most elements' outer s, or in no orbital, as between the atoms. Most metals' empty p shells aren't projected on, so their neighbours' counts and shares take in part of that weight."], "values": {"filled_shells": {"Ru 4d": {"electrons_per_atom": 7.7, "centre_eV": -2.38, "lower_mark_eV": -5.1, "upper_mark_eV": -0.7}, "Si 3p": {"electrons_per_atom": 2.9, "centre_eV": -3.71, "lower_mark_eV": -6.5, "upper_mark_eV": -1.4}}, "states_at_the_fermi_level_per_eV_per_atom": 0.19, "mean_states_per_eV_per_atom_in_ranges_from_the_fermi_level": {"−1.5 to 0 eV": 0.87, "−0.3 to 0 eV": 0.27, "0 to 0.3 eV": 0.16, "0 to 1.5 eV": 0.31}, "shares_at_the_fermi_level_percent": {"Ru 4d": 71, "Si 3p": 19, "the rest": 10}, "states_at_the_fermi_level_per_eV_per_atom_of_its_element": {"Ru 4d": 0.34, "Si 3p": 0.092}}, "structure": {"cell": {"a": 4.128, "c": 9.189}, "sites": [["Mg", "2a", 0, 0, 0], ["Ru", "4d", 0, 0.5, 0.25], ["Si", "4e", 0, 0, 0.3711]], "relaxed_in": "r²SCAN", "starting_structure": "a calculated one, made by putting other elements into a structure from the Materials Project or the Crystallography Open Database and relaxing it with the learned potential PET-OMat"}, "ground_state": {"method": "r²SCAN", "program": "our DFT code", "energy_above_hull_meV_per_atom": 33, "magnetic_order": "none"}, "notes_on_the_results": {"notes": ["Within 1.5 eV of the Fermi level the density of states, per eV and atom and averaged over about 0.1 eV, is highest (1.24) at −0.60 eV. It stays above half of that from −1.93 to −0.43 eV, which reaches beyond those 1.5 eV. Within 1.5 eV of the Fermi level it is lowest (0.15) at +0.30 eV."]}, "run_times": {"this_property": ["Our DFT code, r²SCAN single point with density of states (5 atoms, 10×10×10 k-mesh, 17×17×17 k-mesh for the density of states): 32 s on 4 vCPUs (Intel Xeon)."]}}